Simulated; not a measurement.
{"formula": "Sr5Bi3F", "space_group": "I4/mcm", "property": "band gap", "method": {"name": "HSE06, without phonons or spin–orbit coupling, but for the values that name the coupling", "program": "dft", "known_error": "In our tests on 56 compounds of Tl, Pb or Bi, HSE06 without spin–orbit coupling missed the measured gap by 0.5 eV on average, and was usually too wide."}, "notes": ["The change that spin–orbit coupling makes to the gap is from HSE06 made self-consistent with it.", "In our tests on 16 gaps under 4 eV, HSE06 with the coupling was 0.2 eV narrower than measured on average, and it can be 1 eV narrower in an ionic crystal."], "caution": "Some of these results are doubtful; see the notes after them.", "structure": {"cell": {"a": 9.078, "c": 14.72}, "sites": [["Sr", "4c", 0, 0, 0], ["Sr", "16l", 0.1485, 0.6485, 0.1421], ["Bi", "4a", 0, 0, 0.25], ["Bi", "8h", 0.3449, 0.8449, 0], ["F", "4b", 0, 0.5, 0.25]], "relaxed_in": "r²SCAN+rVV10", "starting_structure": "a guess, made by putting other elements into another crystal's structure, and relaxing or resizing it with learned potentials"}, "values": {"band_gap_eV": 0.52, "gap_type": "direct", "valence_top_at": "Γ", "conduction_bottom_at": "Γ", "least_direct_gap_eV": 0.52, "band_gap_with_spin_orbit_eV": 0.0}, "ground_state": {"method": "r²SCAN+rVV10", "program": "dft", "energy_above_hull_meV_per_atom": 0, "band_gap_eV": 0.49, "band_gap_with_spin_orbit_eV": 0.0, "magnetic_order": "none"}, "notes_on_the_results": {"notes": ["With the coupling, any gap is under 0.05 eV."]}, "run_times": {"this_property": ["HSE06 single point with band energies (18 atoms, 3×3×3 k-mesh, bands at 2 k-points): 43 s on 16 vCPUs (AMD EPYC).", "HSE06 single point, 2 runs (18 atoms): 15 s (2×2×2 k-mesh) and 19 s (16 k-points) on 16 vCPUs (AMD EPYC).", "HSE06+SOC single point (18 atoms, 16 k-points): 7.7 min on 32 vCPUs (AMD EPYC).", "Together these used 4.5 vCPU-hours."]}}